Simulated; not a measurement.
{"material": "amorphous C₃₉Si₃₁N₃₀ at 3.157 g/cm³", "nominal_atomic_percent": {"C": 39.0, "N": 30.0, "Si": 31.0}, "how_its_cells_were_made": "Learned potentials (NEPs) cooled 6 melts of about 100 atoms (starting temperature 4200 to 5100 K) at 9.2 to 11 K/ps, at the stated density. Of several coolings of each, the amorphous one of lowest energy was annealed by the learned potential PET-MAD. The amorphous ones were 6 from NEP89. VASP, in r²SCAN+rVV10 without spin, then relaxed each glass's atoms at 0 K. Springs hindered gas molecules from forming while it was hot. The density is an input. So fast a quench leaves far more dangling bonds than a real film has, and the composition may really crystallise or unmix.", "cell": "Number 4 of 6. One cell's values scatter about the glass's.", "atoms_in_the_cell": {"C": 39, "N": 30, "Si": 31}, "structure": {"method": "A learned potential's quench, last relaxed in r²SCAN+rVV10 by our DFT code.", "cubic_cell_side_angstrom": 9.745, "positions_angstrom": {"C": [[9.11, 9.52, 2.3], [9.6, 3.08, 1.55], [3.57, 9.19, 5.23], [5.21, 6.05, 0.77], [2.86, 0.16, 4.02], [6.13, 7.16, 6.97], [5.0, 7.76, 6.47], [0.14, 2.2, 3.94], [8.91, 1.3, 4.29], [8.82, 2.25, 0.82], [6.21, 6.28, 8.15], [7.38, 8.27, 5.25], [1.22, 7.17, 7.41], [1.54, 9.34, 3.79], [4.24, 7.58, 8.77], [7.55, 4.95, 0.44], [8.58, 8.62, 4.67], [0.84, 9.47, 2.57], [1.24, 8.6, 4.91], [0.54, 0.4, 0.29], [8.38, 0.02, 3.64], [5.27, 6.75, 9.2], [7.34, 7.41, 6.35], [2.55, 7.55, 6.84], [8.42, 1.43, 5.67], [3.84, 7.57, 7.35], [6.82, 0.05, 3.55], [0.0, 8.16, 5.31], [1.3, 9.38, 1.25], [6.24, 8.9, 4.71], [9.74, 7.25, 6.47], [4.99, 8.63, 5.31], [6.36, 5.13, 1.34], [1.88, 8.23, 0.57], [8.49, 6.91, 7.0], [2.03, 2.36, 2.54], [0.71, 2.56, 2.63], [2.51, 8.1, 5.48], [8.94, 0.73, 0.92]], "N": [[0.26, 1.85, 7.64], [4.04, 3.7, 1.38], [5.73, 4.56, 5.81], [6.31, 9.39, 0.49], [3.82, 0.75, 0.88], [4.33, 4.23, 8.28], [8.61, 4.22, 5.97], [5.26, 6.0, 3.55], [1.87, 4.33, 7.03], [7.32, 7.46, 2.21], [0.14, 6.31, 1.74], [2.32, 5.52, 0.01], [4.67, 1.64, 3.38], [7.92, 5.52, 4.08], [1.11, 5.57, 4.67], [6.17, 2.36, 0.71], [8.69, 7.9, 9.53], [6.91, 3.18, 7.97], [3.32, 3.85, 4.46], [9.58, 5.16, 8.92], [6.9, 1.77, 5.68], [2.41, 2.66, 9.15], [2.76, 6.55, 2.69], [5.04, 1.0, 8.05], [4.69, 8.47, 2.34], [0.86, 2.77, 5.01], [3.32, 2.11, 6.33], [7.63, 0.47, 8.02], [6.61, 3.26, 3.47], [2.49, 0.11, 8.21]], "Si": [[1.78, 6.59, 1.3], [3.91, 4.86, 0.11], [2.55, 6.51, 4.42], [7.83, 9.49, 9.51], [6.23, 1.7, 4.04], [6.84, 5.99, 2.89], [1.85, 4.16, 5.28], [9.12, 0.38, 7.13], [4.42, 5.15, 4.8], [7.45, 3.17, 9.6], [9.23, 5.61, 5.14], [3.26, 8.94, 9.49], [5.68, 3.49, 1.94], [3.98, 0.24, 2.61], [9.47, 2.79, 6.35], [1.35, 5.49, 8.26], [8.86, 7.7, 1.58], [6.52, 1.6, 7.36], [5.37, 1.01, 0.04], [8.09, 6.15, 8.74], [0.62, 8.55, 8.71], [4.39, 6.8, 2.32], [3.09, 3.24, 7.62], [6.33, 8.81, 2.08], [5.84, 4.51, 7.53], [2.98, 2.44, 1.0], [3.12, 2.12, 4.18], [3.63, 0.59, 6.97], [7.17, 4.13, 4.91], [9.31, 4.85, 0.9], [1.39, 1.37, 8.77]]}}, "density": {"method": "It's an input.", "g_per_cm3": 3.16}, "pressure": {"method": "The static pressure at that density, in r²SCAN+rVV10 by our DFT code.", "known_error": "It was within 1.5 GPa of VASP's in 19 films. It depends on the quench, and isn't a prediction of a deposited film's stress.", "gpa": 7.1}, "thermal_conductivity": {"method": "Calculated by the harmonic theory of Allen and Feldman, in r²SCAN+rVV10 without spin, by our plane-wave PAW DFT code. That relaxed the cell's atoms again at its volume, to 0.003 eV/Å, and found its force constants by perturbation theory, at 500 eV and the k-point (¼, ¼, ¼). They were interpolated to 4×4×4 wavevectors. The long-ranged forces of the Born charges are left out in this cell, and the levels there are smeared by 0.05 eV. A mode's diffusivity sums its couplings to the others by the heat flux, and we gave that sum's delta function a Gaussian's standard deviation of 2.1 meV, which is four spacings of the lower half of the modes. The modes have Bose–Einstein statistics, and the structure is frozen at every temperature. Anharmonicity, the long free paths of sound waves, any electrons' heat and a film's interfaces are left out.", "known_error": "It failed its check, and can read far too low. For 17 films of silicon nitride, silicon and carbon at room temperature, it gave a median 0.7 of the measured value, and 0.4 to 1.0 for eight in ten. It told them apart no better than one constant does. Hydrogenated silicon came out at a third of the measured value, and a bulk diamond-like carbon at under a tenth. Three carbon films read 0.8 to 1.5 at room temperature, and 0.4 to 0.9 at 100 K.", "cautions": ["Some of these results are doubtful; see the notes after them."], "at_300_k_w_per_m_k": 1.52, "along_x_y_and_z_at_300_k_w_per_m_k": [1.82, 1.26, 1.48], "by_temperature_w_per_m_k": {"100 K": 0.482, "150 K": 0.831, "200 K": 1.12, "250 K": 1.35, "300 K": 1.52, "400 K": 1.76, "500 K": 1.9, "600 K": 1.99}, "notes_on_the_results": {"cautions": ["In this cell, halving or doubling the Gaussian changes the value at 100 K by 19%.", "Its response to a field was very uneven, or off by over 10% by the program's estimate, so it was run again without the field."]}}, "run_times": ["r²SCAN+rVV10 relaxation, perturbation theory with a field and Allen–Feldman sums in our DFT code (100 atoms): 577 s on 16 vCPUs (AMD EPYC).", "r²SCAN+rVV10 relaxation, perturbation theory and Allen–Feldman sums in our DFT code (100 atoms): 400 s on 16 vCPUs (AMD EPYC)."]}